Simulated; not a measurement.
{"formula": "YPt2Ga", "space_group": "P6_3/mmc", "property": "plasma frequency and Fermi velocity", "method": {"name": "r²SCAN", "program": "The DFT code and BoltzTraP2 26.3.1", "known_error": "In our tests on 28 metals, its plasma frequencies missed the measured ones by 13% in the median and were mostly too high, most of all in the magnets Fe and FeSn, at 1.7 and 2.6 times the measured."}, "notes": ["BoltzTraP2 interpolated the bands from 288 irreducible k-points. The sums over the Fermi surface are at 300 K, without spin–orbit coupling. The plasma frequency is Drude's, unscreened. All electrons are taken to have one mean free path λ, which isn't calculated. Correlations that make electrons heavier are left out."], "values": {"plasma_frequency_eV": 5.01, "rms_fermi_velocity_1e5_m_per_s": 6.1, "resistivity_times_mean_free_path_1e-16_ohm_m2": 13.2, "lowest_plasma_frequency_eV": 4.33, "highest_plasma_frequency_eV": 5.32, "resistivity_times_mean_free_path_along_best_axis_1e-16_ohm_m2": 12.3, "resistivity_times_mean_free_path_along_worst_axis_1e-16_ohm_m2": 15.5}, "structure": {"cell": {"a": 4.347, "c": 9.117}, "sites": [["Y", "2c", "1/3", "2/3", 0.25], ["Pt", "4f", "1/3", "2/3", 0.5827], ["Ga", "2a", 0, 0, 0]], "relaxed_in": "r²SCAN", "starting_structure": "a calculated one from the Alexandria database"}, "ground_state": {"method": "r²SCAN", "program": "dft", "energy_above_hull_meV_per_atom": 19, "magnetic_order": "none"}, "notes_on_the_results": {"notes": ["The plasma frequency is 5.32 eV in the ab plane and 4.33 along c, with a root mean square of 5.01. On their own k-mesh, these sums have 0.48 states per eV and atom at the Fermi level.", "The resistivity times λ is 12.3 × 10⁻¹⁶ Ω m² in the ab plane and 15.5 along c, with a harmonic mean of 13.2."]}, "run_times": {"this_property": ["r²SCAN single point with band energies, 2 runs (8 atoms, 405 k-points): 14 s (bands at 48 k-points) and 16 s (bands at 135 k-points) on 4 vCPUs (AMD EPYC).", "r²SCAN single point with band energies, 3 runs (8 atoms, 405 k-points): from 9 s (bands at 320 k-points) to 13 s (bands at 288 k-points) on 16 vCPUs (AMD EPYC), summing to 32 s.", "BoltzTraP2, band interpolation and Boltzmann transport, 3 runs (8 atoms, 5 bands): from 9 s (288 irreducible k-points) to 10 s (135 irreducible k-points) on 4 vCPUs (AMD EPYC), summing to 29 s.", "Together these used 12 vCPU-minutes."]}}